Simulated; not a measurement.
{"formula": "Ba2La3Si3O12F", "space_group": "P6_3/m", "property": "surface energy and band edges", "of": {"face": "(1 1 -2 1)", "termination": "F (out of LaOF), with half a plane of Ba2La4 at 1.04 Å, O at 1.40 Å, O at 1.54 Å, 2 O at 1.67 Å, O at 1.86 Å, LaO (out of LaOF) at 2.01 Å and SiO2 at 2.52 Å beneath it as cut"}, "method": {"name": "r²SCAN on a slab, with HSE06 for the band edges that are marked so", "program": "dft", "known_error": "In our tests on ten faces, ionisation energies were on average 0.4 eV off in HSE06 and 0.8 in r²SCAN, and up to 1.1 and 1.7 too low (MgO), and seven faces' affinities 0.3 and 0.4 eV off on average, and up to 0.9 and 1.2; the surface energy is untested."}, "notes": ["The band edges are the crystal's own, and leave out the face's states in the gap.", "The cut isn't flat, but goes round some atoms.", "The cut breaks 10.4 Ba–O (2.67 to 3.04 Å), 9.1 La–O (2.37 to 2.56 Å) and 1.3 La–F (2.52 Å) bonds per nm², for the two new faces together.", "The slab is bare and stoichiometric. A learned potential (PET-OMat) chose its cut and starting positions, from which r²SCAN relaxed it, with its middle held. A reconstruction may have been missed.", "The remaining notes are on the crystal's structure and ground state.", "The gap in r²SCAN is typically 20 to 30% too narrow, by our tests."], "caution": "Some of these results are doubtful; see the notes after them.", "values": {"surface_energy_J_per_m2": 1.04, "ionisation_energy_eV": 5.32, "electron_affinity_eV": -0.03, "ionisation_energy_hse06_eV": 6.05, "electron_affinity_hse06_eV": -0.62, "gap_at_face_eV": 3.8, "filled_surface_states_above_valence_top_eV": 0.49, "empty_surface_states_below_conduction_bottom_eV": 1.06, "tensile_surface_stress_averaged_over_directions_N_per_m": 0.1, "outer_atoms_move_out_from_slab_middle_A": {"F": -0.14}}, "structure": {"cell": {"a": 9.937, "c": 7.395}, "sites": [["Ba", "4f", "1/3", "2/3", 0.0029], ["La", "6h", 0.2566, 0.0071, 0.25], ["Si", "6h", 0.0193, 0.638, 0.25], ["O", "6h", 0.0906, 0.5211, 0.25], ["O", "6h", 0.457, 0.2882, 0.25], ["O", "12i", 0.0866, 0.7555, 0.0752], ["F", "2a", 0, 0, 0.25]], "relaxed_in": "r²SCAN", "starting_structure": "a calculated one from the Open Quantum Materials Database", "slab": {"atoms": 210, "thickness_A": 20.6, "surface_cell": {"a": 12.39, "b": 12.39, "gamma": 88.0}}}, "ground_state": {"method": "r²SCAN", "program": "dft", "energy_above_hull_meV_per_atom": 0, "magnetic_order": "none"}, "notes_on_the_results": {"notes": ["The lowest of the face's empty states lies only 1.03 eV under the vacuum level, and so may reach well outside the face.", "Another cut of this face, which the learned potential puts about as low or lower, wasn't calculated to the end or failed a check."]}, "run_times": {"this_property": ["The learned potential PET-OMat, first guess at the structure, which DFT may not use (42 atoms): 12 s on 4 vCPUs (AMD EPYC).", "The learned potential PET-OMat, screening and relaxations of candidate slabs, 4 runs: from 4.0 min (at most 128 atoms, 1 face) to 21 min (at most 200 atoms, 6 faces) on 16 vCPUs, summing to 39 min.", "r²SCAN relaxation in a fixed cell, 7 runs (4 k-points, cell with vacuum): from 37 s (84 atoms, 8 steps) to 2.3 min (210 atoms, 7 steps) on 16 vCPUs (AMD EPYC), summing to 9.8 min.", "r²SCAN single point, 10 runs (cell with vacuum): from 13 s (84 atoms, 4 k-points) to 79 s (210 atoms, 4 k-points) on 16 vCPUs (AMD EPYC), summing to 6.3 min.", "r²SCAN single point, 3 runs (42 atoms): from 18 s (24 k-points) to 37 s (30 k-points) on 4 vCPUs (AMD EPYC), summing to 79 s.", "r²SCAN single point with band energies, 3 runs (cell with vacuum): from 84 s (126 atoms, 9 k-points, bands at 6 k-points) to 6.0 min (210 atoms, 4 k-points, bands at 14 k-points) on 16 vCPUs (AMD EPYC), summing to 9.3 min.", "r²SCAN single point with band energies, 2 runs (42 atoms, bands at 1 k-point): 12 s (12 k-points) and 15 s (3×3×3 k-mesh) on 4 vCPUs (AMD EPYC).", "HSE06 single point (42 atoms, 12 k-points): 21 s on 16 vCPUs (AMD EPYC).", "HSE06 single point, 3 runs (cell with vacuum): from 79 s (84 atoms, 4 k-points) to 94 s (126 atoms, 1 k-point) on 16 vCPUs (AMD EPYC), summing to 4.3 min.", "Together these used 18 vCPU-hours.", "These runs were for 4 cuts of its faces together."]}}